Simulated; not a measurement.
{"formula": "Sc2NiAu", "space_group": "P4/mmm", "property": "orbital make-up of the electronic states", "method": {"name": "r²SCAN, with Löwdin's projections of the states", "program": "our DFT code", "known_error": "In our tests on 61 crystals, our DFT code and VASP agreed within 0.05 eV on a centre and 1 point on a share nine times in ten, but another choice of orbitals often changes a share by 10 to 60% of itself, and typically moves a centre by 0.1 eV, or by 0.3 for an early metal's d and 0.7 for a metal's p."}, "notes": ["Our DFT code projects the states on free atoms' orbitals, made orthogonal by Löwdin's method, and our own script averages over energy, so counts and shares are approximate.", "A shell's centre is the mean energy of the middle 80% of its filled states, over all its element's atoms, and its marks are the means around their 10% and 90% points. Its count includes its share of the bonds, so a formally empty shell has one too.", "Energies are from the Fermi level, and states are counted down to −12 eV, or −17 for Sc 3d. A shell may have gaps between its marks, so its centre is a mean and needn't be a level. Weight in a distant band can pull a mark far out, and the centre too.", "Densities of states are of both spins, and are converged to about 5%, except beside narrow peaks and in dips. Those at the Fermi level are averaged over about 0.1 eV, so beside a steep edge they take in its tail.", "The rest of the states lies in shells that aren't named, such as most elements' outer s, or in no orbital, as between the atoms. Most metals' empty p shells aren't projected on, so their neighbours' counts and shares take in part of that weight.", "The d shell of Sc is wide enough to take in part of the neighbours' states, so its weight in the filled states and at the Fermi level can be too high.", "These states are calculated without spin–orbit coupling, which would split Au 5d."], "values": {"filled_shells": {"Sc 3d": {"electrons_per_atom": 1.9, "centre_eV": -2.23, "lower_mark_eV": -5.3, "upper_mark_eV": -0.3}, "Ni 3d": {"electrons_per_atom": 8.9, "centre_eV": -2.04, "lower_mark_eV": -2.6, "upper_mark_eV": -1.1}, "Au 5d": {"electrons_per_atom": 9.6, "centre_eV": -5.31, "lower_mark_eV": -6.0, "upper_mark_eV": -4.0}}, "states_at_the_fermi_level_per_eV_per_atom": 0.68, "mean_states_per_eV_per_atom_in_ranges_from_the_fermi_level": {"−1.5 to 0 eV": 0.59, "−0.3 to 0 eV": 0.71, "0 to 0.3 eV": 0.66, "0 to 1.5 eV": 0.99}, "shares_at_the_fermi_level_percent": {"Sc 3d": 48, "Ni 3d": 20, "Au 5d": 3, "the rest": 28}, "states_at_the_fermi_level_per_eV_per_atom_of_its_element": {"Sc 3d": 0.66, "Ni 3d": 0.54, "Au 5d": 0.093}}, "structure": {"cell": {"a": 3.246, "c": 6.637}, "sites": [["Sc", "2g", 0, 0, 0.2302], ["Ni", "1c", 0.5, 0.5, 0], ["Au", "1d", 0.5, 0.5, 0.5]], "relaxed_in": "r²SCAN", "starting_structure": "a calculated one from the Alexandria database"}, "ground_state": {"method": "r²SCAN", "program": "our DFT code", "energy_above_hull_meV_per_atom": 16, "magnetic_order": "none"}, "notes_on_the_results": {"notes": ["Within 1.5 eV of the Fermi level the density of states, per eV and atom and averaged over about 0.1 eV, is highest (1.93) at +1.00 eV. It stays above half of that from +0.68 to +1.18 eV. Within 1.5 eV of the Fermi level it is lowest (0.30) at −1.15 eV."]}, "run_times": {"this_property": ["Our DFT code, r²SCAN single point with density of states (4 atoms, 726 k-points, 4,000-point k-mesh for the density of states): 18 s on 4 vCPUs (AMD EPYC)."]}}